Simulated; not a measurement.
{"formula": "KCu2VSe4", "space_group": "Ama2", "property": "large polarons", "method": {"name": "r²SCAN, by Fröhlich's model and Feynman's solution of it, from the band masses, the Born charges and the vibrations at Γ", "program": "dft", "known_error": "In our tests on six simple semiconductors and halides, the electrons' coupling lay within 20% of the value that follows from measurements in five (listed by Devreese, arXiv:cond-mat/0004497) and was half of it in CuCl (whose measured phonon we took from memory), and holes, edges of d or f bands and compounds of Pb, Bi or Po weren't tested."}, "notes": ["Spin–orbit coupling is left out. Where an edge is made of the levels of Se, other than s levels, it can change that carrier's mass severalfold, and the other values change with the mass.", "Masses are in electron masses, at the polar phonons' energy from each band edge, and α is the Fröhlich coupling. The model leaves out short-range forces, which can trap a carrier whatever its α.", "Here k is in the reciprocal vectors of the cell that is given.", "The remaining notes are on the crystal's structure and ground state.", "r²SCAN puts Cu's and Ag's filled d levels too high, so such a compound's gap is typically 0.6 to 1.1 eV too narrow, and can close."], "caution": "Some of these results are doubtful; see the notes after them.", "values": {"electron_frohlich_coupling": null, "electron_polaron_binding_meV": null, "electron_polaron_mass_m_e": null, "hole_frohlich_coupling": null, "hole_polaron_binding_meV": null, "hole_polaron_mass_m_e": null, "mean_longitudinal_polar_phonon_meV": null}, "structure": {"cell": {"a": 7.625, "b": 18.706, "c": 5.566}, "sites": [["K", "4b", 0.25, 0.1846, 0], ["Cu", "4a", 0, 0, 0.2528], ["Cu", "4b", 0.25, 0.3921, 0.2358], ["V", "4b", 0.25, 0.3921, 0.7364], ["Se", "4b", 0.25, 0.2918, 0.5017], ["Se", "4b", 0.25, 0.4951, 0.4926], ["Se", "8c", -0.0007, 0.1092, 0.4746]], "relaxed_in": "r²SCAN", "starting_structure": "a measured one from the Crystallography Open Database"}, "ground_state": {"method": "r²SCAN", "program": "dft", "energy_above_hull_meV_per_atom": 0, "magnetic_order": "none"}, "notes_on_the_results": {"notes": ["A polar vibration is so soft that the coupling depends on small errors in the forces. The lowest polar one lies at 30 cm⁻¹, and its kinetic energy is 53% Se and 37% K. Adding (2.5 meV)² to the square of each vibration's energy changes the coupling by more than our limit of 8%.", "ε∞ is 6.46 and ε₀ is 12.6, and 1/ε∞ − 1/ε₀, as a mean over directions, is 0.0726. The longitudinal polar modes that screen most lie between 4 and 19 meV. One mean stands for them only roughly. Of all this, only ε∞ counts as a value.", "Electrons, at Γ: the conductivity mass is 2.9, and α uses ⟨√m⟩² = 3.7. Summed over the polar modes, α is 5.93, and with a mean phonon of 10 meV the length √(ħ/2mω) is 10.3 Å. The polaron is bound by 63.5 meV, and its mass is 37. With the band's anisotropy, the coupling is taken to add to the polaron's mass as α = 6.87 would in a round band. By direction and band, the masses run from about 1.7 to 28 or more, so one mass stands for them only roughly. The polaron's binding and mass are unsure, since so strongly coupled a carrier may well trap itself and hop, which a large polaron's model doesn't describe. Another valley at a point near k = (0, 0, 0.45), 0.08 eV further from the gap, is left out. None of these numbers for the electrons counts as a value, since they rest on that soft vibration.", "Holes, at the zone-boundary point k = (0, 0.5, 0.5): the conductivity mass is 0.86, and α uses ⟨√m⟩² = 0.89. Summed over the polar modes, α is 2.60, and with a mean phonon of 10 meV the length √(ħ/2mω) is 20.6 Å. The polaron is bound by 27.3 meV, and its mass is 1.5. None of these numbers for the holes counts as a value, since they rest on that soft vibration, and since in r²SCAN another valley at the zone-boundary point k = (0, 1, 0), or a flat stretch of the band, lies within 0.05 eV of their edge, and the model leaves that out.", "With so narrow a calculated gap, ε∞ and a light band's mass can be far off, and the polarons' values with them."]}, "run_times": {"this_property": ["r²SCAN DFPT Γ-point phonons, permittivity and Born charges with their ground state (16 atoms, 72 k-points, further k-points of its own for the field's response): 2.9 min on 16 vCPUs (Intel Xeon).", "r²SCAN DFPT Γ-point phonons with their ground state (16 atoms, 216 k-points): 4.0 min on 16 vCPUs (Intel Xeon).", "r²SCAN single point with band energies, 2 runs (16 atoms, 24 k-points): 29 s (bands at 56 k-points) and 40 s (bands at 105 k-points) on 16 vCPUs (Intel Xeon).", "r²SCAN single point with band energies, 6 runs (16 atoms, 24 k-points): from 21 s (bands at 4 k-points) to 42 s (bands at 18 k-points) on 4 vCPUs (Intel Xeon), summing to 3.0 min.", "Together these used 2.3 vCPU-hours."]}}